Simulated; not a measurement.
{"formula": "V5Ge2As", "space_group": "I4/mcm", "property": "orbital make-up of the electronic states", "method": {"name": "r²SCAN, with Löwdin's projections of the states", "program": "our DFT code", "known_error": "In our tests on 61 crystals, our DFT code and VASP agreed within 0.05 eV on a centre and 1 point on a share nine times in ten, but another choice of orbitals often changes a share by 10 to 60% of itself, and typically moves a centre by 0.1 eV, or by 0.3 for an early metal's d and 0.7 for a metal's p."}, "notes": ["Our DFT code projects the states on free atoms' orbitals, made orthogonal by Löwdin's method, and our own script averages over energy, so counts and shares are approximate.", "A shell's centre is the mean energy of the middle 80% of its filled states, over all its element's atoms, and its marks are the means around their 10% and 90% points. Its count includes its share of the bonds, so a formally empty shell has one too.", "Energies are from the Fermi level, and states are counted down to −17 eV. A shell may have gaps between its marks, so its centre is a mean and needn't be a level. Weight in a distant band can pull a mark far out, and the centre too.", "Densities of states are of both spins, and are converged to about 5%, except beside narrow peaks and in dips. Those at the Fermi level are averaged over about 0.1 eV, so beside a steep edge they take in its tail.", "The rest of the states lies in shells that aren't named, such as most elements' outer s, or in no orbital, as between the atoms. Most metals' empty p shells aren't projected on, so their neighbours' counts and shares take in part of that weight."], "structure": {"cell": {"a": 6.264, "c": 11.202}, "sites": [["V", "4c", 0, 0, 0], ["V", "16l", 0.1608, 0.6608, 0.1563], ["Ge", "8h", 0.361, 0.861, 0], ["As", "4a", 0, 0, 0.25]], "relaxed_in": "r²SCAN", "starting_structure": "a calculated one from the Alexandria database"}, "values": {"filled_shells": {"V 3d": {"electrons_per_atom": 4.1, "centre_eV": -2.12, "lower_mark_eV": -5.1, "upper_mark_eV": -0.6}, "Ge 4s": {"electrons_per_atom": 1.3, "centre_eV": -10.08, "lower_mark_eV": -12.0, "upper_mark_eV": -6.1}, "Ge 4p": {"electrons_per_atom": 3.1, "centre_eV": -4.28, "lower_mark_eV": -7.8, "upper_mark_eV": -2.2}, "As 4s": {"electrons_per_atom": 1.5, "centre_eV": -12.76, "lower_mark_eV": -13.3, "upper_mark_eV": -10.2}, "As 4p": {"electrons_per_atom": 3.8, "centre_eV": -5.01, "lower_mark_eV": -6.5, "upper_mark_eV": -3.2}}, "states_at_the_fermi_level_per_eV_per_atom": 0.77, "mean_states_per_eV_per_atom_in_ranges_from_the_fermi_level": {"−1.5 to 0 eV": 0.61, "−0.3 to 0 eV": 0.6, "0 to 0.3 eV": 0.87, "0 to 1.5 eV": 1.37}, "shares_at_the_fermi_level_percent": {"V 3d": 93, "Ge 4p": 3, "As 4p": 1, "the rest": 3}, "states_at_the_fermi_level_per_eV_per_atom_of_its_element": {"V 3d": 1.15, "Ge 4s": 0.004, "Ge 4p": 0.099, "As 4s": 0.005, "As 4p": 0.064}}, "ground_state": {"method": "r²SCAN", "program": "our DFT code", "energy_above_hull_meV_per_atom": 91, "magnetic_order": "none"}, "notes_on_the_results": {"notes": ["Within 1.5 eV of the Fermi level the density of states, per eV and atom and averaged over about 0.1 eV, is highest (1.98) at +0.90 eV. Within 1.5 eV of the Fermi level it is lowest (0.31) at −0.50 eV."]}, "run_times": {"this_property": ["Our DFT code, r²SCAN single point with density of states (16 atoms, 7×7×7 k-mesh, 12×12×12 k-mesh for the density of states): 46 s on 16 vCPUs (Intel Xeon)."]}}